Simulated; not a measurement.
{"formula": "Bi3GeS6", "space_group": "Cmc2_1", "property": "surface energy and work function", "of": {"face": "(1 1 0)", "termination": "S, with Bi at 0.39 Å beneath it as cut"}, "method": {"name": "r²SCAN+rVV10 on a slab", "program": "dft", "known_error": "In our r²SCAN tests, work functions were 0.2 eV too low on average and up to 0.7 (37 faces of 16 crystals), and five elements' mean surface energies within 21% of measurement; compounds' are untested."}, "notes": ["The surface stress is rough: in our test on one face of a metal, it went from 0.8 to 1.9 N/m with the mesh and the thickness.", "The slab is bare and stoichiometric. A learned potential (PET-OMat) chose its cut and starting positions, from which r²SCAN+rVV10 relaxed it. A reconstruction may have been missed, and no other thickness was tried.", "The values leave out spin–orbit coupling."], "caution": "Some of these results are doubtful; see the notes after them.", "structure": {"cell": {"a": 11.039, "b": 13.769, "c": 6.585}, "sites": [["Bi", "4a", 0, 0.0979, 0], ["Bi", "8b", 0.1899, 0.4015, 0.0933], ["Ge", "4a", 0, 0.3005, 0.626], ["S", "4a", 0, 0.279, 0.2929], ["S", "4a", 0, 0.4538, 0.7447], ["S", "8b", 0.1603, 0.0275, 0.3008], ["S", "8b", 0.1632, 0.2348, 0.7847]], "relaxed_in": "r²SCAN+rVV10", "starting_structure": "a calculated one from the Alexandria database", "slab": {"atoms": 40, "thickness_A": 17.2, "surface_cell": {"a": 6.58, "b": 8.82, "gamma": 90.0}}}, "values": {"surface_energy_J_per_m2": 0.21, "work_function_eV": null, "tensile_surface_stress_averaged_over_directions_N_per_m": 0.3, "outer_atoms_move_out_from_slab_middle_A": {"S": -0.11}}, "ground_state": {"method": "r²SCAN+rVV10", "program": "dft", "energy_above_hull_meV_per_atom": 100, "magnetic_order": "none"}, "notes_on_the_results": {"notes": ["The crystal has next to no gap, but the slab has one of 1.10 eV, and its Fermi level is taken at the middle of that. So its levels are unreliable, and aren't given as values.", "The atoms of so soft a crystal can stay where the learned potential left them, with forces under the limit, so the outer atoms' moves are unsure.", "The cut breaks 10.3 Bi–S (2.99 to 3.08 Å) bonds per nm², besides 3.4 Bi–S (3.19 Å) contacts, for the two new faces together.", "Another cut of this face, which the learned potential puts about as low or lower, wasn't calculated to the end or failed a check.", "The remaining notes are on the crystal's structure and ground state.", "Spin–orbit coupling takes the ground state's density of states at the Fermi level from 0.42 to 0.27 per eV per atom."]}, "run_times": {"this_property": ["The learned potential PET-OMat, first guess at the structure, which DFT may not use (20 atoms): 10 s on 4 vCPUs (Intel Xeon).", "The learned potential PET-OMat, screening and relaxations of candidate slabs, 3 runs (at most 112 atoms): from 69 s (1 face) to 5.2 min (13 faces) on 16 vCPUs, summing to 9.8 min.", "r²SCAN+rVV10 relaxation in a fixed cell (60 atoms, 18 k-points, cell with vacuum, 13 steps): 3.6 min on 16 vCPUs (Intel Xeon 6975P-C).", "r²SCAN+rVV10 single point (60 atoms, 36 k-points, cell with vacuum): 2.5 min on 16 vCPUs (AMD EPYC).", "r²SCAN+rVV10 single point (20 atoms, 576 k-points): 2.5 min on 4 vCPUs (AMD EPYC 9R45).", "r²SCAN+rVV10 relaxation in a fixed cell, 4 runs (40 atoms, cell with vacuum): from 96 s (24 k-points, 9 steps) to 2.7 min (30 k-points, 17 steps) on 16 vCPUs (AMD EPYC), summing to 8.5 min.", "r²SCAN+rVV10 single point, 6 runs: from 37 s (20 atoms, 450 k-points) to 62 s (40 atoms, 45 k-points, cell with vacuum) on 16 vCPUs (AMD EPYC), summing to 5.5 min.", "r²SCAN+rVV10 single point with band energies, 2 runs (40 atoms, cell with vacuum): 70 s (45 k-points, bands at 14 k-points) and 85 s (63 k-points, bands at 16 k-points) on 16 vCPUs (AMD EPYC).", "Together these used 8.9 vCPU-hours.", "These runs were for 5 cuts of its faces together."]}}